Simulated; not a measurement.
{"formula": "BaMnIrO6", "space_group": "P312", "property": "magnetocrystalline anisotropy and orbital moments", "method": {"name": "r²SCAN with spin–orbit coupling, in the projected form, by second variation", "program": "dft", "known_error": "Our tests hardly cover such a crystal, and so don't give its error. r²SCAN has no unique form for spins that can tilt. On 60 random magnets with small cells, in the DFT code but with older PAW data and coarser k-meshes, the spin–orbit part in its multicollinear form, which we trust less, differed from the projected form's by a median of 21%, and had the other sign for 6. In the projected form, second variation came within 10% of self-consistent runs for 56 of the 58 of those that had both."}, "notes": ["With so heavy an element, second variation can be a third off a self-consistent result.", "With 4d and 5d ions we have set three insulators against measurements, whose sizes are uncertain by a factor of two or three. For SrRu₂O₆ and NaOsO₃ r²SCAN gave the measured easy axis, but a smaller size, by up to about five times, or fifteen with canting left out. For (NH₄)₂ReF₆, with rubidium standing in for its ammonium, it gave about twice the size that a powder's susceptibility suggests, and the other sign.", "The anisotropy is for 0 K, and includes the dipolar energy. We haven't tested the orbital moments against measurements.", "The remaining notes are on the crystal's structure and ground state.", "The magnetic orders were compared without spin–orbit coupling, which is strong on Ir, and can change which is lowest.", "r²SCAN+U can choose the wrong magnetic order, or give one to a crystal that really has none."], "caution": "The crystal's structure or ground state is in some doubt; see the notes after the results.", "structure": {"cell": {"a": 5.111, "c": 5.752}, "sites": [["Ba", "1a", 0, 0, 0], ["Mn", "1d", "1/3", "2/3", 0.5], ["Ir", "1f", "2/3", "1/3", 0.5], ["O", "6l", 0.0043, 0.384, 0.6838]], "relaxed_in": "r²SCAN+U (U = 1.7 eV on Mn)", "starting_structure": "a calculated one from the Alexandria database"}, "values": {"anisotropy_constant_MJ_per_m3": 23.2, "anisotropy_energy_meV_per_magnetic_atom": 9.4, "easy_axis": "c", "direction_is_clear_of_the_known_error": null, "orbital_moments_μB": {"spins along c": {"Mn": -0.021, "Ir": -0.04, "O": 0.016}, "spins along [1 −1 0]": {"Mn": -0.017, "Ir": -0.01, "O": 0.01}}}, "ground_state": {"method": "r²SCAN+U", "program": "dft", "energy_above_hull_meV_per_atom": 0, "magnetic_order": "antiferromagnetic"}, "notes_on_the_results": {"notes": ["In the calculated order, spins are opposed in all of the Ir–Mn pairs at 2.95 Å. The real crystal's pattern can be another.", "These values may be far off, even in sign, since it is an insulator whose Ir has a d orbital of the minority spin that is 54% full.", "Spin–orbit coupling is added to the collinear state by second variation. In r²SCAN the spin moments within atomic spheres are Mn ±2.43, Ir ±1.09, O ±0.18 μB. This calculation leaves out the U, so its moments and gap differ from the ground state's. The magnetic atoms are taken to be those of Mn and Ir. Without spin–orbit coupling, and on a rough k-mesh, the gap is about 0.5 eV.", "The easy axis comes out as c. Spins at right angles to it, along [1 −1 0], cost 9.44 meV per magnetic atom more, so K = 23.24 MJ/m³, to within about 0.01 from the k-points and their smearing.", "In meV per magnetic atom, the energy along [1 −1 0] less that along c is made of +9.42 from spin–orbit coupling in second variation and +0.02 from the dipolar fields between the atoms (without a sample's shape). Half the change in each element's spin–orbit energy is Ba −0.09, Mn −0.02, Ir +10.30, O +0.20. That splits what two elements cause together equally between them, and would add up to the first part if second order were exact.", "Orbital moments are means over a site's atoms, projected on orthogonalised (Löwdin) atomic orbitals, in second variation, and positive where parallel to the atom's spin.", "The dipolar part is summed over the spin density of the run without spin–orbit coupling. It leaves out each atom's field on itself, taking an atom to be all the points that lie nearest to it.", "In its projected form, r²SCAN sees the spin density only along the direction that is being tested, so a tilt of the spins away from that direction has no exchange field.", "The finest k-mesh has 600 points, with a smearing of 0.05 eV. The directions are compared by their free energies at that smearing. The PAW data and the cutoff, of 627 eV, are the defaults of the DFT code.", "The remaining notes are on the crystal's structure and ground state.", "The crystal has moments on Ir, which has no U, and in our tests on such compounds the gap in r²SCAN+U was typically a third of HSE06's."]}, "run_times": {"this_property": ["r²SCAN single point (18 atoms, 75 k-points, spin-polarised): 12 s on 4 vCPUs (Intel Xeon).", "NumPy and SciPy, dipolar sum over the spin density: 7 s on 4 vCPUs (Intel Xeon).", "r²SCAN single point with force-theorem magnetic anisotropy, continued from the converged state (18 atoms, 75 k-points, 600-point k-mesh for the non-self-consistent bands, spin-polarised): 2.5 min on 4 vCPUs (Intel Xeon).", "Together these used 11 vCPU-minutes."]}}